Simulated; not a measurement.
{"formula": "Ca2Ag3F8", "space_group": "C2/m", "property": "Bader charges", "method": {"name": "r²SCAN, with Bader's analysis of the density", "program": "our DFT code", "known_error": "In our tests on over 100 crystals, our DFT code's and VASP's mean charges of an element differed by 0.01 e in the median, and by about 0.3 e at most, in perchlorates, where our DFT code's match a calculation with all the electrons."}, "notes": ["Sites are numbered by element in the order of the structure's list, and are given only where an element's atoms differ by 0.05 e or more.", "A Bader charge is not an oxidation state: in a salt it's usually smaller, and in an alloy it also counts how the atoms share the space.", "Our own script averages the atoms' charges, and gives any maximum of the density on a bond between two like atoms of a non-metal or metalloid to those atoms.", "Electrons between the atoms, as in an electride, count as an atom's unless the density has a maximum there.", "The remaining notes are on the crystal's structure and ground state.", "Without a U, r²SCAN can turn an insulating oxide or halide with moments into a metal.", "r²SCAN can give a metal moments that are too large, or that the real one lacks, and can choose the wrong order."], "caution": "The crystal's structure or ground state is in some doubt; see the notes after the results.", "values": {"mean_charges_e": {"Ag": 0.91, "Ca": 1.7, "F": -0.77}, "charges_of_unlike_sites_e": {"Ag1": 0.75, "Ag2": 0.99}, "mean_basin_volumes_Å3": {"Ag": 15.8, "Ca": 11.6, "F": 13.5}}, "structure": {"cell": {"a": 11.697, "b": 8.147, "c": 3.794, "beta": 97.08}, "sites": [["Ag", "2a", 0, 0, 0], ["Ag", "4h", 0, 0.2682, 0.5], ["Ca", "4i", 0.2665, 0, 0.9969], ["F", "4i", 0.1444, 0, 0.4548], ["F", "4i", 0.3782, 0, 0.5459], ["F", "8j", 0.1335, 0.2474, 0.9496]], "relaxed_in": "r²SCAN", "starting_structure": "a calculated one from the Alexandria database"}, "ground_state": {"method": "r²SCAN", "program": "our DFT code", "energy_above_hull_meV_per_atom": 93, "magnetic_order": "ferromagnetic", "kind_of_order_is_decided_in_this_method": false}, "notes_on_the_results": {"notes": ["The remaining notes are on the crystal's structure and ground state.", "The magnetic order is undecided, since the lowest states are too close to rank with confidence."]}, "run_times": {"this_property": ["Our DFT code, r²SCAN single point with Bader charges (13 atoms, 504 k-points, spin-polarised): 51 s on 16 vCPUs (AMD EPYC)."]}}